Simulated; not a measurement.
{"formula": "MgCuP", "space_group": "P4/nmm", "property": "core-level shift in X-ray photoemission", "of": {"line": "Cu 2p", "reference": "copper, in space group 225"}, "method": {"name": "r²SCAN without spin–orbit coupling, with a core electron taken out of one atom in a supercell of 48 atoms, and the valence electrons relaxed (ΔSCF). Our own script subtracts the reference crystal's result", "program": "VASP 6.6.1, with our DFT code and pydefect 0.10.1 for a charged supercell's images", "known_error": "In our tests on 31 lines of mostly covalent crystals with a gap and no oxygen or halogen, it missed the measured shifts by 0.3 eV on average, usually too high, and by about 0.9 in diamond, AlN and ZnS, while in ionic oxides most shifts were about 1 eV too high."}, "notes": ["The hole leaves the supercell charged. The screening part includes a correction of +0.18 eV for its periodic images, with the electrons' permittivity of 12.8 to 13.0 that our DFT code gives in r²SCAN.", "Counted from the valence band's top, as the known error's measurements of such crystals are too, a shift tells as much of that top as of the atom's charge. Counted from the Fermi level, as most spectra are, the line would lie higher by up to that top's real distance from the conduction band. The top is r²SCAN's, whose error differs between kinds of state, so a small shift between two crystals with unlike tops may be the functional's.", "A positive shift is a higher binding energy than the reference's. The initial-state part is from the level's depth in the ground state, and the screening part is positive where the hole is screened less well than in the reference. Satellites, vibrations and surfaces are left out.", "The level's depth is from the crystal's own cell, and the screening part from two runs of the supercell with the same settings, with the hole and without. There the hole's atom is a species of its own, and the others may have softer PAW files.", "The reference was calculated at its measured structure."], "caution": "The crystal's structure or ground state is in some doubt; see the notes after the results.", "structure": {"origin_choice": 2, "cell": {"a": 3.827, "c": 6.128}, "sites": [["Mg", "2c", 0.25, 0.25, 0.3325], ["Cu", "2a", 0.75, 0.25, 0], ["P", "2c", 0.25, 0.25, 0.7529]], "relaxed_in": "r²SCAN", "starting_structure": "a calculated one from the Alexandria database"}, "values": {"binding_energy_from_the_valence_band_top_eV": 933.87, "binding_energy_shift_eV": 1.17, "initial_state_part_eV": 0.7, "screening_part_eV": 0.47, "counted_from": "the valence band's top", "reference_counted_from": "the Fermi level"}, "ground_state": {"method": "r²SCAN", "program": "our DFT code", "energy_above_hull_meV_per_atom": 19, "magnetic_order": "none"}, "notes_on_the_results": {"notes": ["The remaining notes are on the crystal's structure and ground state.", "The crystal lies 19 meV per atom above another structure of this formula, one from the Materials Project in space group Pnma.", "In r²SCAN, a gap as narrow as this crystal's is often half the real one, or less."]}, "run_times": {"this_property": ["Our DFT code, r²SCAN DFPT permittivity and Born charges with their ground state (6 atoms, 384 k-points, further k-points of its own for the field's response): 18 s on 16 vCPUs (AMD EPYC).", "pydefect, image-charge correction: 1 s on 4 vCPUs (Intel Xeon).", "Its runs, timed or not, include those on its reference."]}}